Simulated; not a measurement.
{"property": "capture of carriers at a defect's level", "host": "α-Al₂O₃", "formula": "Al2O3", "space_group": "R-3c", "defect": "Cr on a site of Al", "symbol": "Cr_Al", "level": "(-1/-2)", "series": ["Capture at the levels of Cr_Al in α-Al₂O₃", "Capture at the (-1/-2) level of Cr_Al in α-Al₂O₃, alone and with a neighbouring defect", "Capture at the (-1/-2) level of defects on a site of Al in α-Al₂O₃", "Capture at the (-1/-2) level of Cr on a cation's site, in several hosts"], "method": "Every value is calculated by DFT, and not measured, in our plane-wave PAW DFT code. Each is under its method's name: the screened hybrid HSE06; DD-r²SCAN, which is r²SCAN with a share of 1/ε∞ = 0.322 of unscreened exact exchange; the middle-range hybrid HISS; or plain r²SCAN, whose gap is too narrow. The cell has 190 sites, on r²SCAN's lattice, with one mean-value k-point and smooth cutoffs centred on 510 eV (HSE06 and HISS) and 540 eV (DD-r²SCAN and r²SCAN). Each charge's start came from a search of many sites, shapes and spins in r²SCAN and HSE06. HSE06 relaxed those starts. To find two states that a downhill path joins, one charge's structure is then given the other charge and relaxed. Each method relaxed both states at those spins, and followed each along the line through the minima, with closed shells kept unpolarised. Lower electronic states were searched for at both minima's structures, and not at the other points. The points take a looser SCF tolerance than the default, which moved a test's energy by under 0.2 meV. Where the carrier leaves its orbital on the defect, the difference of the two curves is extended as a straight line. Levels have Kumagai and Oba's correction (Phys. Rev. B 89, 195205), and count from that method's own band edges. The ions beyond the cell are added, as a second vibration that a point charge displaces, to the relaxation energies, Huang–Rhys factors, light, barriers and cross-sections. Cross-sections follow Alkauskas, Yan and Van de Walle (Phys. Rev. B 90, 075202), on each method's anharmonic curves. All take HSE06's electron–phonon coupling with the bands within 26 meV of the edge, uncorrected for the cell's charge, and a point charge's Sommerfeld factor at HSE06's harmonic mean mass. That analysis is by our own code. There is no spin–orbit coupling, dispersion term, vibrational entropy or narrowing of the gap by vibrations.", "lab_check": {"result": "This kind missed most of the marks that were set before it was compared with measurements. Only its levels passed. The figures are HSE06's, mostly for Si, Ge and GaN, and no gate oxide or silicon nitride was checked.", "levels": "Passed in HSE06 and DD-r²SCAN, and missed in the other two. 55 of 57 were found, and missed by 0.13 eV on average (10% of the gap), and by up to 0.67. DD-r²SCAN's missed by 0.13, HISS's by 0.18 and r²SCAN's by 0.28. Differences within a host missed by 0.14 eV, which is 90% of their mean size, though those over 0.2 eV had the right sign in 93% of pairs. The only three in oxides (Ga₂O₃ and ZnO) were all about 0.4 eV too shallow (34 to 71% of their depth). HSE06's gaps of GaN and AlN are 8% too narrow, and the other hybrids' 5 to 16% too wide. Oxides' gaps may be further off.", "relaxation_energies": "Missed. 20 were too large by 0.17 eV on average (53% of the measured mean), as an offset and not a factor, and the other hybrids' were larger still. In GaN about 0.07 eV of that comes from how the measured ones are defined. Changes within a host were good to 28%, and those over 0.1 eV had the right sign in 96% of pairs. Ten phonon energies were 37% too low, largely as they leave out the ions beyond the cell.", "light": "Missed. All 16 energies were too low, by 0.45 eV on average (17%; DD-r²SCAN's missed by 12% and HISS's by 11%) and by up to 1.3 in ZnO, though changes over 0.2 eV within a host all had the right sign. Ten widths in GaN were within 11% on average, but their order was unreliable.", "cross_sections": "Missed badly. 30 of 44 got a value. The 16 that release under three times their relaxation energy were off by a median factor of 10, and by up to 10⁵. The other 14 were off by a median factor of about 6,000, and by up to 10¹⁰ or more, nearly all too low, as were all 7 at attractive centres.", "barriers": "Missed. The cross-sections' own had a value for only 11, which missed by 0.02 eV on average, or as much as their size. Of the 16 classical barriers on the curves, 8 were under 0.1 eV, and the rest were 0.12 to 2.3 eV. So a high barrier or a small cross-section here doesn't show that the real capture is slow."}, "known_error": "A random sample, of 69 levels of 25 defects, was repeated in HSE06 in a cell about twice as large, at one k-point. In gaps over 2 eV the levels moved by 0.3% of the gap on average, the relaxation energies by 1.5% of their mean and the barriers by 5% of theirs. In narrower gaps those were 1.3%, 7% and 27%, the last mostly in a few cases. Cross-sections typically moved under twofold, but at worst by over 10⁵ (in Ge). By the later, fuller set of those repeats, about one in nine distances between the minima, and one in seven Huang–Rhys factors, moved by 10% or more. Searching 26 crossings in all coordinates changed their barriers by about 20% of their mean, and lowered 5 by over 0.1 eV. In a small cell, VASP's HSE06 repeated 172 sums of the two relaxation energies to 0.3% of their mean in the wider gaps, and to 0.5% in the narrower. In one more it ended in another electronic state, and was 55% higher. A barrier that rests on an extended curve is rough. Searching 47 defects again, with three times the random moves, found a state that was over 0.1 eV lower at 5 of their 154 stable charges (3%), all in oxides.", "definitions": "Q is the mass-weighted distance along the straight line from the higher charge's minimum (x = 0) to the lower's (x = 1). A charge's relaxation energy is its energy at the other's structure above its own minimum. Its phonon energy is from the cell's curvature along Q about that minimum, and its Huang–Rhys factor counts the phonons in its relaxation. A barrier on the curves is the least classical energy at which the two states meet, with the carrier at its band's edge. Tunnelling or a crossing off the line can make a real activation energy far lower, and a repulsive centre's field adds to it. Marcus's is (released − λ)²/4λ, for the mean relaxation energy λ, where the two are within twofold. A capture is inverted if it releases more than the final charge's relaxation energy. Light's energies are vertical ones, between the level and that band's edge. They're given where they lie in the gap and both charges keep the carrier on the defect, and don't show that it glows. A width is at half height, for a Gaussian. It takes one vibration along the line for all those in the cell, and so is narrower than they would give wherever soft and stiff ones both take part. A cross-section is for direct capture by many phonons alone, into one final structure, and is the coefficient over √(3kT/m), with the density-of-states mass. It leaves out capture through excited or hydrogen-like states, other vibrations, Auger capture and light, so a real one can be far larger. The carrier is taken to be in its band, though many oxides trap holes by themselves. A host's atom between the sites, with an empty site beside it, has sometimes just swung aside by about 1 Å, with its bonds whole. A small v is a vacancy.", "band_gap_eV": {"HSE06": 8.11, "DD-r²SCAN": 10.15, "HISS": 9.45, "r²SCAN": 7.15}, "level_above_valence_band_eV": {"HSE06": 7.77, "DD-r²SCAN": 8.98, "HISS": 8.55, "r²SCAN": 6.94}, "distance_between_the_minima_u½Å": {"HSE06": 3.52, "DD-r²SCAN": 3.32, "HISS": 3.38, "r²SCAN": 3.52}, "longest_move_of_an_atom_Å": {"HSE06": 0.43, "DD-r²SCAN": 0.4, "HISS": 0.41, "r²SCAN": 0.43}, "part_of_each_relaxation_energy_from_ions_beyond_the_cell_eV": 0.39, "states": [{"charge": -1, "net_spin_μB": 4, "structure_in_HSE06": "One Cr lies on a 6-fold site of Al, with 6 O at 1.98 to 2.23 Å.", "relaxation_energy_eV": {"HSE06": 1.84, "DD-r²SCAN": 1.86, "HISS": 1.88, "r²SCAN": 1.83}, "phonon_energy_meV": {"HSE06": 38, "DD-r²SCAN": 39, "HISS": 39, "r²SCAN": 38}, "Huang_Rhys_factor": {"HSE06": 42.0, "DD-r²SCAN": 41.0, "HISS": 41.0, "r²SCAN": 42.0}}, {"charge": -2, "net_spin_μB": 5, "structure_in_HSE06": "One Cr lies 0.51 Å from a 6-fold site of Al, with 6 O at 2.01 to 2.50 Å.", "relaxation_is_a_rough_one_from_an_extended_curve_in": "HSE06 and r²SCAN", "relaxation_energy_eV": {"HSE06": 1.82, "DD-r²SCAN": 1.82, "HISS": 1.88, "r²SCAN": 1.65}, "phonon_energy_meV": {"HSE06": 30, "DD-r²SCAN": 32, "HISS": 32, "r²SCAN": 29}, "Huang_Rhys_factor": {"HSE06": 51.0, "DD-r²SCAN": 49.0, "HISS": 51.0, "r²SCAN": 46.0}}], "electron_capture": {"reaction": "Cr_Al(-1) + e⁻ → Cr_Al(-2)", "centre": "repulsive", "energy_released_eV": {"HSE06": 0.35, "DD-r²SCAN": 1.17, "HISS": 0.9, "r²SCAN": 0.21}, "barrier_rests_on_an_extended_curve_in": "r²SCAN", "barrier_on_the_curves_eV": {"DD-r²SCAN": 0.07}, "Marcus's_barrier_eV": {"HSE06": 0.3, "DD-r²SCAN": 0.06, "HISS": 0.13, "r²SCAN": 0.34}, "absorbed_light_that_frees_the_carrier_eV": {"HSE06": 2.19, "DD-r²SCAN": 3.04, "HISS": 2.77, "r²SCAN": 2.03}, "doubts_on_the_cross_section": "The coupling along the line is very weak, as it is where symmetry forbids it, so other vibrations, or a band just past the edge, may carry the capture. The coupling is that of one of several orbitals of nearly the same energy, so the carrier's own may differ.", "direct_multiphonon_cross_section_at_300_K_cm²": {"HSE06": 3.7e-24, "DD-r²SCAN": 5.4e-20, "HISS": 3.7e-21, "r²SCAN": "under 1e-24"}, "its_range_among_the_hybrids_in_decades": 4.2, "in_HSE06": {"coupling_eV_per_u½Å": 0.002, "coupling_taken_at": "Cr_Al(-2)", "Sommerfeld_factor_at_300_K": 0.011, "coefficient_at_300_K_cm³_per_s": 7e-17, "cross_section_cm²": {"150 K": "under 1e-24", "450 K": 1.4e-22}, "its_activation_energy_near_300_K_eV": 0.26}}, "hole_capture": {"reaction": "Cr_Al(-2) + h⁺ → Cr_Al(-1)", "centre": "attractive", "energy_released_eV": {"HSE06": 7.77, "DD-r²SCAN": 8.98, "HISS": 8.55, "r²SCAN": 6.94}, "barrier_rests_on_an_extended_curve_in": "HSE06, DD-r²SCAN, HISS and r²SCAN", "barrier_on_the_curves_eV": {"HSE06": "over 2.5", "DD-r²SCAN": "over 2.5", "HISS": "over 2.5", "r²SCAN": "over 2.5"}, "Marcus's_barrier_eV": {"HSE06": "over 2.5", "DD-r²SCAN": "over 2.5", "HISS": "over 2.5", "r²SCAN": "over 2.5"}, "emitted_light_eV": {"HSE06": 5.92, "DD-r²SCAN": 7.11, "HISS": 6.67, "r²SCAN": 5.12}, "its_width_at_0_K_eV": {"HSE06": 0.65, "DD-r²SCAN": 0.67, "HISS": 0.66, "r²SCAN": 0.65}, "doubts_on_the_cross_section": "In HSE06 the capture releases over three times its relaxation energy, where one vibration gives far too little, and other routes usually take over. The coupling along the line is very weak, as it is where symmetry forbids it, so other vibrations, or a band just past the edge, may carry the capture. The coupling is that of one of several orbitals of nearly the same energy, so the carrier's own may differ. An attractive centre often captures much faster through its hydrogen-like states.", "direct_multiphonon_cross_section_at_300_K_cm²": {"HSE06": "under 1e-24", "DD-r²SCAN": "under 1e-24", "HISS": "under 1e-24", "r²SCAN": "under 1e-24"}, "in_HSE06": {"coupling_eV_per_u½Å": 0.0024, "coupling_taken_at": "Cr_Al(-2)", "Sommerfeld_factor_at_300_K": 31.0}}, "agreement_between_methods": {"the_level_lies": {"in the gap's upper half": "HSE06, DD-r²SCAN, HISS and r²SCAN"}, "the_lower_barrier_on_the_curves_is": {"the electron's": "HSE06, DD-r²SCAN, HISS and r²SCAN"}, "the_electron's_capture_is": {"not inverted": "HSE06, DD-r²SCAN, HISS and r²SCAN"}, "the_hole's_capture_is": {"inverted": "HSE06, DD-r²SCAN, HISS and r²SCAN"}, "range_of_λ_among_the_hybrids_as_percent_of_its_mean": 3}, "atoms_in_HSE06": {"orbital_that_takes_the_carrier": "By Löwdin's projections at x = 0.5 and one k-point, which can make like atoms differ, it has 81% on Cr1 (mostly d), and 0% on the half of the atoms that is furthest from the defect.", "bonds_and_near_distances_that_change_most_Å_from_-1_to_-2": ["O4–Cr1 2.091 → 2.501", "O5–Cr1 2.096 → 2.501", "O6–Cr1 2.230 → 2.502", "Al2–O7 1.995 → 2.101", "Al1–O4 1.961 → 1.873", "Al3–O8 2.015 → 2.101"], "columns": "atom | place at x = 0, in Å from the defect's middle | move to x = 1, in Å | moments at x = 0 and 1, in μB | Bader charges likewise", "nearest_atoms": ["Cr1 | 0.00 0.00 0.00 | -0.01 0.00 0.43 | 3.50 4.20 | 1.48 0.92", "O1 | 1.00 -1.50 0.81 | 0.10 -0.14 -0.02 | 0.05 0.08 | -1.66 -1.71", "O2 | -1.80 -0.14 0.80 | -0.17 0.01 -0.01 | 0.05 0.08 | -1.66 -1.71", "O3 | 0.83 1.71 0.81 | 0.04 0.06 -0.03 | 0.08 0.08 | -1.69 -1.71", "O4 | -0.75 1.31 -1.45 | -0.01 0.05 -0.08 | 0.03 0.04 | -1.67 -1.72", "O5 | 1.50 -0.03 -1.46 | 0.05 0.01 -0.07 | 0.03 0.04 | -1.67 -1.72", "O6 | -0.83 -1.35 -1.57 | 0.03 0.01 0.04 | 0.07 0.04 | -1.70 -1.72", "Al1 | -0.02 -0.03 -2.69 | 0.01 0.03 0.10 | 0.02 0.02 | 2.59 2.59", "Al2 | 2.36 -1.38 -0.56 | -0.04 0.04 -0.03 | 0.02 0.03 | 2.59 2.59", "Al3 | 0.01 2.74 -0.55 | -0.01 -0.06 -0.04 | 0.02 0.03 | 2.59 2.59", "O7 | 3.15 -2.66 0.76 | 0.07 -0.03 0.00 | 0.00 0.00 | -1.72 -1.72", "O8 | 0.72 4.10 0.76 | 0.00 0.03 0.00 | 0.00 0.00 | -1.72 -1.72"]}, "curves_in_HSE06": {"columns": "x | Q in u½Å | the cell's energy in eV above its own minimum, of Cr_Al(-1) | of Cr_Al(-2). Brackets mark a point that the curve leaves out, as one charge's electrons are changing their state there or before it, and a dash one that wasn't obtained.", "points": ["-0.94 | -3.31 | 2.625 | (3.754)", "-0.72 | -2.53 | 1.427 | (2.570)", "-0.50 | -1.75 | 0.629 | (1.784)", "-0.28 | -0.98 | 0.181 | (1.344)", "0.00 | 0.00 | 0.000 | (1.153)", "0.25 | 0.88 | 0.119 | 0.784", "0.50 | 1.76 | 0.433 | 0.342", "0.75 | 2.64 | 0.889 | 0.084", "1.00 | 3.52 | 1.449 | 0.000", "1.32 | 4.65 | (2.260) | 0.134", "1.68 | 5.92 | – | 0.594", "2.05 | 7.22 | – | 1.397", "2.44 | 8.59 | – | 2.604"]}, "host_crystal": {"primitive_cell_Å": ["-4.7596 0.0000 0.0000", "2.3798 -4.1219 0.0000", "-2.3798 1.3740 4.3321"], "supercell_matrix": [[-2, -3, -1], [0, 2, -1], [3, 0, -1]], "nearest_image_Å": 12.7, "means_over_directions_in_r²SCAN": {"optical_permittivity": 3.1, "static_permittivity": 10.1, "mean_longitudinal_optical_phonon_meV": 108}, "masses_of_one_band_and_valley_in_HSE06": {"electron": {"density_of_states": 0.38, "harmonic_mean": 0.38}, "hole": {"density_of_states": 2.1, "harmonic_mean": 0.9}}}, "run_times": ["HSE06 relaxation and search for lower electronic states in our DFT code, 3 runs (190 atoms): 23 to 51 s each on one H200.", "HSE06 in our DFT code: both charges' relaxations, the points of both curves, and the searches for lower electronic states (190 atoms): 246 s on one H200.", "HSE06 relaxation of the perfect supercell, and band edges in the primitive cell, in our DFT code (190 atoms): 22 s on one H200.", "HSE06 electron–phonon couplings with the band edges in our DFT code (190 atoms): 67 s on one H200.", "DD-r²SCAN in our DFT code: both charges' relaxations, the points of both curves, and the searches for lower electronic states (190 atoms): 280 s on one H200.", "DD-r²SCAN relaxation of the perfect supercell, and band edges in the primitive cell, in our DFT code (190 atoms): 14 s on one H200.", "HISS in our DFT code: both charges' relaxations, the points of both curves, and the searches for lower electronic states (190 atoms): 258 s on one H200.", "HISS relaxation of the perfect supercell, and band edges in the primitive cell, in our DFT code (190 atoms): 28 s on one H200.", "r²SCAN in our DFT code: both charges' relaxations, the points of both curves, and the searches for lower electronic states (190 atoms): 1,288 s on 32 vCPUs (Intel Xeon).", "r²SCAN relaxation of the perfect supercell, and band edges in the primitive cell, in our DFT code (190 atoms): 12 s on 32 vCPUs (AMD EPYC)."]}